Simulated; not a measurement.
{"formula": "Mg3Al11", "space_group": "Immm", "property": "Bader charges", "method": {"name": "r²SCAN, with Bader's analysis of the density", "program": "our DFT code", "known_error": "In our tests on over 100 crystals, our DFT code's and VASP's mean charges of an element differed by 0.01 e in the median, and by about 0.3 e at most, in perchlorates, where our DFT code's match a calculation with all the electrons."}, "notes": ["Sites are numbered by element in the order of the structure's list, and are given only where an element's atoms differ by 0.05 e or more.", "A Bader charge is not an oxidation state: in a salt it's usually smaller, and in an alloy it also counts how the atoms share the space.", "Our own script averages the atoms' charges, and gives any maximum of the density on a bond between two like atoms of a non-metal or metalloid to those atoms.", "Electrons between the atoms, as in an electride, count as an atom's unless the density has a maximum there."], "values": {"mean_charges_e": {"Mg": 1.53, "Al": -0.42}, "charges_of_unlike_sites_e": {"Al1": -0.18, "Al2": -0.38, "Al3": -0.1, "Al4": -0.81}, "mean_basin_volumes_Å3": {"Mg": 7.0, "Al": 21.3}}, "structure": {"cell": {"a": 4.244, "b": 10.551, "c": 11.408}, "sites": [["Mg", "2a", 0, 0, 0], ["Mg", "4i", 0, 0, 0.2824], ["Al", "2d", 0.5, 0, 0.5], ["Al", "4h", 0, 0.1584, 0.5], ["Al", "8l", 0, 0.2854, 0.1534], ["Al", "8l", 0, 0.3744, 0.3722]], "relaxed_in": "r²SCAN", "starting_structure": "a calculated one from the Alexandria database"}, "ground_state": {"method": "r²SCAN", "program": "our DFT code", "energy_above_hull_meV_per_atom": 80, "magnetic_order": "none"}, "run_times": {"this_property": ["Our DFT code, r²SCAN single point with Bader charges (14 atoms, 375 k-points): 8 s on 16 vCPUs (AMD EPYC)."]}}